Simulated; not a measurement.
{"formula": "K5AgO2S", "space_group": "P4/mmm", "property": "point defect", "of": {"defect": "N on O's site"}, "method": {"name": "HSE06 supercell at one k-point, with the atoms held where r²SCAN+rVV10 left them after a search in PBEsol, and corrected for its size", "program": "VASP 6.6.1, with our DFT code for the band gap and the permittivities, and pydefect 0.10.1 for the correction"}, "notes": ["Charges from +1 to −1 were calculated, in a supercell of 54 atoms whose images lie 11.6 Å apart. There, at one mean-value k-point, away from Γ, VASP relaxed nine defect structures with PBEsol, and then, with r²SCAN+rVV10, the best at each charge that the defect held. A relaxation stops, often at its first step in the second functional, once it is predicted to gain under 4 meV more in the first or 8 meV in the second, and that gain is counted. One that runs out of steps may have up to 50 meV left. The size correction (after Kumagai and Oba) uses a static permittivity of 7.2 to 8.4 by axis.", "Each charge's spin was chosen at a k-point that splits degenerate levels, and in PBEsol unless another came close there, so a higher one may be the true one. Only the nearest neighbours are listed, so longer bonds may be left out.", "The remaining notes are on the crystal's structure and ground state.", "r²SCAN+rVV10 puts Cu's and Ag's filled d levels too high, so such a compound's gap is typically 0.6 to 1.1 eV too narrow, and can close."], "caution": "Some of these results are doubtful; see the notes after them.", "values": {"host_band_gap_eV": 2.93, "stable_charges": [1, 0, -1], "transition_levels": [{"charges": "+1/0", "above_valence_band_eV": 0.73, "below_conduction_band_eV": 2.2}, {"charges": "0/-1", "above_valence_band_eV": 2.49, "below_conduction_band_eV": 0.45}]}, "structure": {"cell": {"a": 5.166, "c": 9.114}, "sites": [["K", "1a", 0, 0, 0], ["K", "4i", 0, 0.5, 0.2394], ["Ag", "1b", 0, 0, 0.5], ["O", "2g", 0, 0, 0.2803], ["S", "1c", 0.5, 0.5, 0]], "relaxed_in": "r²SCAN+rVV10", "starting_structure": "a calculated one from the Open Quantum Materials Database"}, "ground_state": {"method": "r²SCAN+rVV10", "program": "our DFT code", "energy_above_hull_meV_per_atom": 33, "magnetic_order": "none"}, "notes_on_the_results": {"notes": ["VASP then ran HSE06 on four of the defect's structures and on the perfect cell, with the atoms held. Those are the states that were stable in r²SCAN or might become so, and the hybrid hasn't tested any other charge. The valence-band top is the perfect cell's highest level, moved by r²SCAN's step from its k-point to the true top, and the gap of 2.9 eV is HSE06's by our DFT code.", "As the Fermi level rises through the gap, the defect's charge goes from +1 to 0, then −1. (+1/0) lies 0.73 eV above the valence-band top and 2.20 eV below the conduction-band bottom. (0/−1) lies 2.49 eV above the valence-band top and 0.45 eV below the conduction-band bottom.", "Counting from the valence-band top, the study from r²SCAN+rVV10's energies, in the same gap, has (+1/0) at 0.86 eV; (0/−1) at 2.32 eV.", "At a charge of −1, it has 1 Ag at 1.94 Å and 5 K at 2.62 to 2.66 Å, where O had 1 Ag at 2.00 Å and 5 K at 2.55 to 2.61 Å. At a charge of 0, with one unpaired electron and 69% of the atoms' spin on one N, it has 1 Ag at 1.94 Å and 5 K at 2.63 to 2.72 Å, where O had 1 Ag at 2.00 Å and 5 K at 2.55 to 2.61 Å. At a charge of +1, with two unpaired electrons and 67% of the atoms' spin on one N, it has 1 Ag at 1.92 Å and 5 K at 2.72 to 2.77 Å, where O had 1 Ag at 2.00 Å and 5 K at 2.55 to 2.61 Å.", "At a charge of +1 at least one starting structure didn't settle, or rearranged the whole cell, and is left out.", "HSE06 often makes so wide a gap too narrow, by a few tenths of an eV or, in the widest, by over 2 eV, so levels may lie further from one edge or both than is given, and one just inside the true gap may be missed."], "on_the_method": {"known_error": "Only two deep acceptors' levels were checked, which were 0.06 and 0.13 eV deeper than measured."}}, "run_times": {"this_property": ["Our DFT code, r²SCAN single point, 2 runs (9 atoms): 5 s (75 k-points) and 7 s (150 k-points) on 4 vCPUs.", "Our DFT code, r²SCAN single point with band energies, 3 runs (9 atoms): from 5 s (75 k-points, bands at 22 k-points) to 15 s (75 k-points, bands at 45 k-points) on 4 vCPUs (Intel Xeon), summing to 34 s.", "Our DFT code, HSE06 single point with band energies (9 atoms, 75 k-points, bands at 3 k-points): 51 s on 16 vCPUs (Intel Xeon).", "Our DFT code, r²SCAN DFPT Γ-point phonons, permittivity and Born charges with their ground state (9 atoms, 64 k-points, further k-points of its own for the field's response): 59 s on 4 vCPUs (Intel Xeon Platinum 8488C).", "pydefect, finite-size charge corrections, 16 runs: 2 to 3 s each on 4 vCPUs (AMD EPYC), summing to 33 s.", "Its runs, timed or not, include those on the perfect crystal, and the semilocal search for the defect's structures."]}}